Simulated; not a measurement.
{"formula": "Mg4NiBi", "space_group": "C2/c", "property": "optical response and colour of a metal", "method": {"name": "r²SCAN", "program": "dft", "known_error": "In our tests on 21 metals, its reflectance near 633 nm missed the measured one by 4 percentage points in the median, but by 19 to 28 in copper, TiN and AuAl₂, and in an earlier test by 38 in VN."}, "notes": ["The spectrum is that of independent particles, without local fields or spin–orbit coupling. The free electrons' damping isn't calculated, but taken as 0.1 eV. The transitions between bands are smeared by 0.1 eV, and their lifetimes, which would smooth peaks and dips, are left out.", "A reflectance is a flat surface's at normal incidence, and the colour is that of its mirror reflection in daylight. They and ε are means over polarisations. The film is free-standing and has that mean ε, and the sunlight is AM1.5G. The sphere is far smaller than the wavelength, and a value for a range is a mean over photon energy.", "The lowest plasmon is taken as the first energy at which ε₁ rises through zero with an ε₂ under 2, or under 5 if that zero is sharp. The strongest peak of energy loss can lie far higher. Over 8 eV ε₁ often grazes zero, so the plasmon can be many eV wide, and another zero could have counted. Its energy hasn't been tested against measurement."], "values": {"unscreened_plasma_energy_of_free_electrons_eV": 3.17, "least_unscreened_plasma_energy_over_polarisations_eV": 2.4, "polarisation_of_plasmon_and_onset": "in the direction in which the crystal conducts best", "lowest_plasmon_eV": 12.02, "interband_onset_eV": null, "reflectance_percent": {"450 nm": 58, "550 nm": 57, "633 nm": 58, "650 nm": 58}, "permittivity_at_633_nm": {"ε1": -0.7, "ε2": 24}, "interband_ε2": {"0.5 eV": 36, "0.75 eV": 31, "1 eV": 31, "1.25 eV": 29, "1.5 eV": 28, "2 eV": 24, "3 eV": 17, "5 eV": 4.0}, "plasmonic_quality_−ε1/ε2_at_633_nm": 0.03, "colour_CIELAB": {"L*": 80, "a*": 0, "b*": -1, "C*": 1}, "sunlight_absorbed_by_an_opaque_piece_percent": 41, "daylight_through_a_10_nm_film_percent": 20, "width_of_hyperbolic_range_eV": 0.0, "absorption_of_a_small_sphere_in_water_um2_per_um3": {"400 to 700 nm": 13, "700 to 1350 nm": 4.2}, "mean_interband_ε2_from_800_to_2500_nm": 31}, "structure": {"cell": {"a": 8.035, "b": 12.973, "c": 5.299, "beta": 104.16}, "sites": [["Mg", "8f", 0.1073, 0.157, 0.0381], ["Mg", "8f", 0.2315, 0.4352, 0.3969], ["Ni", "4e", 0, 0.002, 0.25], ["Bi", "4e", 0, 0.6426, 0.25]], "relaxed_in": "r²SCAN", "starting_structure": "a calculated one from the Alexandria database"}, "ground_state": {"method": "r²SCAN", "program": "dft", "energy_above_hull_meV_per_atom": 42, "magnetic_order": "none"}, "notes_on_the_results": {"notes": ["The free electrons' plasma energy is 3.17 eV (4.1 at 29° from a, 2.8 at 14° from c and 2.4 along b). The plasmon is given for light polarised in the direction in which the crystal conducts best. With the transitions between bands, the lowest plasmon lies at 12.02 eV, where that polarisation's ε₁ rises through zero and ε₂, with the free electrons' part, is 0.40.", "For light polarised in the direction in which the crystal conducts best, the ε₂ of the transitions between bands is already over 1 at 0.3 eV, the lowest energy that is looked at, so no onset is given. A clear window, in which it stays under 1 just above the plasmon, is looked for only where the plasmon lies under 5 eV.", "At 633 nm, by axis, ε is −5.0 + 24i at 47° from a, −1.6 + 23i along b and 4.5 + 26i at 33° from c. Depending on the polarisation, the reflectance runs from 55 to 61%, a contrast of 5 points by the unrounded values.", "The absorption of a small sphere of it in water has no strong, clear peak between 0.5 and 5 eV, but rises to 121 μm² per μm³ by 5 eV. The sphere's plasmon needs ε₁ near −3.5 and a small ε₂.", "From 0.48 eV to 2.28 eV, ε₁ is negative for one polarisation and positive for another. But to count as hyperbolic it has to be larger in size than ε₂ in both, and no such range is 0.05 eV wide. Within that stretch it comes nearest at 0.60 eV, where ε is −20 + 54i perpendicular to the bc plane and 8.9 + 25i along c."]}, "run_times": {"this_property": ["r²SCAN single point with independent-particle optics (12 atoms, 256 k-points, 64-point k-mesh for the optics, 160 bands, k·p interpolation between the k-points): 52 s on 16 vCPUs (AMD EPYC)."]}}